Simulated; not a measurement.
{"material": "GdB₆ on 4H-SiC(000-1)", "family": "contacts to silicon carbide", "design": {"semiconductor": "4H-SiC", "face": "(000-1)", "contact": "GdB6"}, "name": "GdB₆ on 4H-SiC(000-1)", "semiconductor": "4H-SiC", "semiconductor_face": "(000-1)", "contact": "GdB6", "contact_structure": "relaxed from COD 1009053", "contact_space_group": "Pm-3m", "spin": "none, so any magnetic order is left out", "terminating_element": null, "segregated_element": null, "method": "Periodic cells of alternating semiconductor and contact, each with two interfaces and its own orientation of the contact, which takes the strain. The learned potential PET-MAD chose each cell's endings and arrangement. Our DFT code then relaxed all but the semiconductor's middle in r²SCAN (PAW, 480 eV). A barrier joins r²SCAN's Fermi level to the bulk's HSE06 band edges through the electrostatic potential in that middle, with spin–orbit coupling in the valence edge. It is the named face's, and the interface energy is the mean of that face's and the opposite one's. The interface energy is against the bulk semiconductor and the strained contact, whose strain energy is the learned potential's, at the chemical potentials given, which are in the middle of any range that is left free, and against the pure element for any added atoms. That with no reservoir has each cell at the potentials that favour it least, of those that the two crystals allow. A relaxation has settled once its forces are under 0.12 eV/Å and the next step promises under 0.03 eV, or once they are under 0.35 eV/Å and two steps have gained under 0.03 eV.", "check_against_measurements": {"summary": "This method failed its comparison with measurements on such contacts. Against 8 published barriers of cleanly laid or reacted contacts on bare 6H-SiC, it was 0.39 eV off (root mean square), and 0.18 eV too high on average. Seven more, on oxygen-covered 3C-SiC, were 0.71 eV too low. Over all 15, the difference between two contacts was 0.51 eV off, which is worse than the 0.41 eV of predicting none, and had the right sign in only 12 of 23 pairs that differ by 0.2 eV or more. Most compounds, and interface energies, are unchecked. The calculated gaps are 0.11 to 0.14 eV under the measured ones in Hara's thesis (Kyoto University). So these values are this method's, and aren't known to be a real contact's.", "properties": {}}, "known_limit": "Where our DFT code holds a lanthanide's 4f shell in the core, it uses pslibrary's PAW files with an added f projector. That projector was set by agreement with VASP, so a repeat in VASP isn't wholly independent.", "notes": ["with one cell, the barrier is that of the arrangement found, and another search could give a different one", "on this polar face the barrier is rough, as the potential's slope in the semiconductor's middle is followed in a straight line to the face", "the 4f electrons of Gd are held in the core, as for a trivalent atom", "every interface is clean and at 0 K; the search lets the outer 3 to 4 Å of each crystal mix, which for a reactive metal can take up most or all of the contact, as that may be only 11 Å thick", "the search is short and can miss the lowest arrangement, and the barriers have no image lowering or band bending", "the k-mesh is shifted to leave out the zone's centre, so states at a band's very edge aren't sampled; a negative barrier means that the Fermi level lies in the band, and its size is rough", "VASP supplied the band edges' small steps from the k-mesh to the true extrema, and the spin–orbit shift", "the learned potential was given Y in place of Gd", "the search could add or remove outer atoms, so the element that meets the contact needn't be the one that usually ends this face"], "caution": "Some of these results are doubtful; see the notes after them.", "electron_barrier_eV": 2.85, "hole_barrier_eV": 0.29, "hse06_band_gap_eV": 3.14, "interface_energy_J_per_m2": 2.18, "interface_energy_with_no_reservoir_J_per_m2": 2.41, "values_are": "means over the cells", "cells_without_a_result": 0, "barrier_standard_error_eV": 0.27, "barrier_standard_error_is": "from the 0.27 eV by which such a contact's cells usually scatter", "chemical_potentials_against_the_elements_eV": {"Si": -0.36, "C": -0.36, "Gd": -1.75, "B": -0.29}, "cells": [{"contact_face": "(111)", "contact_strains_percent": [6.2, 6.2], "area_angstrom2": 32.8, "formula": "C33B34Gd6Si32", "electron_barrier_eV": 2.85, "hole_barrier_eV": 0.29, "interface_energy_J_per_m2": 2.18, "rough_electron_barrier_at_the_opposite_face_eV": 0.87, "k_mesh": [6, 6, 1], "largest_force_eV_per_angstrom": 0.188, "relaxation_settled": true, "thickest_mixed_layer_angstrom": 0.2, "contact_atoms": 40, "contact_atoms_over_3.6_angstrom_from_the_semiconductors": 25, "structure_from_the_learned_potential": {"lattice_angstrom": [[6.152, 0.0, 0.0], [3.076, 5.327, 0.0], [-2.314, 0.281, 33.685]], "species": ["B", "B", "B", "Gd", "B", "B", "B", "B", "B", "Gd", "B", "C", "B", "Si", "Si", "Si", "C", "C", "C", "C", "Si", "Si", "Si", "Si", "Si", "C", "C", "C", "C", "Si", "Si", "Si", "Si", "C", "C", "C", "C", "Si", "Si", "Si", "Si", "C", "C", "C", "C", "Si", "Si", "Si", "Si", "C", "C", "C", "C", "Si", "Si", "Si", "Si", "C", "C", "C", "C", "Si", "Si", "Si", "Si", "C", "C", "C", "C", "Si", "Si", "Si", "Si", "C", "C", "C", "C", "B", "B", "B", "Gd", "B", "B", "B", "Gd", "B", "B", "B", "B", "B", "B", "B", "B", "B", "Gd", "B", "B", "B", "B", "B", "B", "Gd", "B", "B", "B"], "cartesian_positions_angstrom": [[7.813, 4.735, -12.693], [6.988, 3.092, -12.581], [6.007, 4.648, -12.524], [4.156, 2.528, -12.049], [9.04, 5.514, -11.813], [7.044, 1.649, -11.646], [4.758, 5.41, -11.594], [5.84, 1.218, -10.39], [3.658, 4.814, -10.396], [7.318, 3.958, -10.207], [1.403, 0.96, -10.009], [3.526, 3.36, -9.783], [4.864, 2.419, -9.53], [1.602, 0.93, -7.941], [3.134, 3.526, -7.928], [4.642, 1.043, -7.881], [7.658, 4.45, -7.483], [6.217, 1.719, -7.146], [4.593, 4.479, -7.24], [3.078, 1.807, -7.199], [5.998, 3.425, -7.832], [3.073, 1.784, -5.336], [4.609, 4.457, -5.352], [6.173, 1.759, -5.307], [7.676, 4.447, -5.421], [4.611, 0.881, -4.734], [6.153, 3.557, -4.741], [1.553, 0.885, -4.689], [3.061, 3.569, -4.744], [4.614, 0.888, -2.832], [6.152, 3.552, -2.832], [1.538, 0.888, -2.832], [3.076, 3.552, -2.832], [0.0, 0.0, -2.209], [7.69, 2.664, -2.209], [6.152, 5.327, -2.209], [4.614, 2.664, -2.209], [0.0, 0.0, -0.315], [7.69, 2.664, -0.315], [6.152, 5.327, -0.315], [4.614, 2.664, -0.315], [4.614, 0.888, 0.315], [6.152, 3.552, 0.315], [1.538, 0.888, 0.315], [3.076, 3.552, 0.315], [4.614, 0.888, 2.203], [6.152, 3.552, 2.203], [1.538, 0.888, 2.203], [3.076, 3.552, 2.203], [3.076, 1.776, 2.826], [4.614, 4.44, 2.826], [6.152, 1.776, 2.826], [7.69, 4.44, 2.826], [3.078, 1.774, 4.732], [4.614, 4.439, 4.718], [6.149, 1.774, 4.731], [7.689, 4.442, 4.732], [4.613, 0.887, 5.373], [6.145, 3.554, 5.346], [1.538, 0.88, 5.346], [3.081, 3.554, 5.346], [6.138, 3.556, 7.244], [3.088, 3.556, 7.244], [1.537, 0.87, 7.244], [4.613, 0.885, 7.293], [7.689, 2.66, 7.781], [6.142, 5.319, 7.892], [3.084, 5.319, 7.892], [4.613, 2.671, 7.893], [1.537, 2.659, 9.642], [6.14, 0.003, 9.832], [4.613, 2.646, 9.832], [3.088, 0.002, 9.832], [3.018, 3.516, 10.395], [1.539, 0.949, 10.394], [4.613, 0.883, 10.401], [6.207, 3.514, 10.394], [2.552, 3.25, 11.916], [1.538, 1.486, 11.916], [6.669, 3.244, 11.916], [4.62, 0.878, 12.731], [3.705, 3.925, 13.035], [1.531, 0.148, 13.033], [5.505, 3.906, 13.029], [1.558, 2.659, 14.229], [5.524, 4.95, 14.433], [4.594, 3.386, 14.451], [3.707, 4.968, 14.465], [3.705, 0.355, 15.304], [4.569, 1.923, 15.313], [5.5, 0.368, 15.323], [5.458, 1.42, 16.698], [7.681, 5.181, 16.73], [3.674, 1.384, 16.724], [4.988, 4.433, 17.024], [6.745, 2.163, 17.454], [7.669, 3.678, 17.492], [2.368, 2.112, 17.491], [2.371, 3.121, 18.907], [1.442, 1.598, 18.88], [6.746, 3.177, 18.887], [4.94, 1.122, 19.385], [3.65, 3.858, 19.722], [1.41, 0.104, 19.661], [5.451, 3.915, 19.655]]}, "structure_relaxed_in_r2scan": {"lattice_angstrom": [[6.152, 0.0, 0.0], [3.076, 5.327, 0.0], [-2.292, 0.328, 33.876]], "species": ["B", "B", "B", "Gd", "B", "B", "B", "B", "B", "Gd", "B", "C", "B", "Si", "Si", "Si", "C", "C", "C", "C", "Si", "Si", "Si", "Si", "Si", "C", "C", "C", "C", "Si", "Si", "Si", "Si", "C", "C", "C", "C", "Si", "Si", "Si", "Si", "C", "C", "C", "C", "Si", "Si", "Si", "Si", "C", "C", "C", "C", "Si", "Si", "Si", "Si", "C", "C", "C", "C", "Si", "Si", "Si", "Si", "C", "C", "C", "C", "Si", "Si", "Si", "Si", "C", "C", "C", "C", "B", "B", "B", "Gd", "B", "B", "B", "Gd", "B", "B", "B", "B", "B", "B", "B", "B", "B", "Gd", "B", "B", "B", "B", "B", "B", "Gd", "B", "B", "B"], "cartesian_positions_angstrom": [[7.834, 4.697, -12.73], [6.999, 3.078, -12.65], [6.032, 4.628, -12.57], [3.997, 2.416, -12.09], [9.06, 5.471, -11.838], [7.067, 1.613, -11.733], [4.781, 5.393, -11.656], [5.866, 1.23, -10.451], [3.696, 4.797, -10.422], [7.319, 3.886, -10.253], [1.397, 0.952, -10.033], [3.541, 3.34, -9.796], [4.867, 2.376, -9.576], [1.584, 0.936, -7.944], [3.115, 3.526, -7.938], [4.62, 1.035, -7.892], [7.636, 4.45, -7.502], [6.197, 1.725, -7.162], [4.574, 4.483, -7.252], [3.066, 1.805, -7.21], [5.984, 3.434, -7.849], [3.07, 1.782, -5.343], [4.603, 4.456, -5.358], [6.172, 1.754, -5.315], [7.675, 4.441, -5.413], [4.61, 0.878, -4.74], [6.148, 3.554, -4.751], [1.552, 0.883, -4.699], [3.062, 3.564, -4.748], [4.614, 0.888, -2.832], [6.152, 3.552, -2.832], [1.538, 0.888, -2.832], [3.076, 3.552, -2.832], [0.0, 0.0, -2.209], [7.69, 2.664, -2.209], [6.152, 5.327, -2.209], [4.614, 2.664, -2.209], [0.0, 0.0, -0.315], [7.69, 2.664, -0.315], [6.152, 5.327, -0.315], [4.614, 2.664, -0.315], [4.614, 0.888, 0.315], [6.152, 3.552, 0.315], [1.538, 0.888, 0.315], [3.076, 3.552, 0.315], [4.614, 0.888, 2.203], [6.152, 3.552, 2.203], [1.538, 0.888, 2.203], [3.076, 3.552, 2.203], [3.076, 1.776, 2.826], [4.614, 4.44, 2.826], [6.152, 1.776, 2.826], [7.69, 4.44, 2.826], [3.075, 1.776, 4.733], [4.613, 4.439, 4.719], [6.152, 1.775, 4.733], [7.69, 4.439, 4.733], [4.613, 0.887, 5.37], [6.145, 3.555, 5.35], [1.538, 0.88, 5.351], [3.082, 3.555, 5.352], [6.139, 3.558, 7.243], [3.088, 3.558, 7.244], [1.538, 0.872, 7.245], [4.612, 0.886, 7.284], [7.689, 2.663, 7.791], [6.142, 5.321, 7.896], [3.084, 5.322, 7.896], [4.614, 2.672, 7.893], [1.537, 2.662, 9.634], [6.142, 0.008, 9.818], [4.614, 2.648, 9.813], [3.083, 0.006, 9.82], [3.023, 3.52, 10.411], [1.536, 0.952, 10.412], [4.613, 0.885, 10.383], [6.204, 3.518, 10.41], [2.589, 3.239, 11.935], [1.526, 1.507, 11.938], [6.64, 3.219, 11.937], [4.621, 0.901, 12.712], [3.714, 3.936, 13.062], [1.542, 0.167, 13.071], [5.519, 3.932, 13.068], [1.551, 2.666, 14.178], [5.519, 4.971, 14.496], [4.607, 3.407, 14.495], [3.704, 4.973, 14.494], [3.712, 0.379, 15.372], [4.598, 1.937, 15.362], [5.505, 0.381, 15.363], [5.512, 1.432, 16.758], [7.697, 5.201, 16.786], [3.717, 1.418, 16.79], [4.722, 4.417, 17.132], [6.801, 2.176, 17.552], [7.7, 3.714, 17.584], [2.43, 2.159, 17.589], [2.419, 3.18, 19.018], [1.496, 1.64, 18.993], [6.78, 3.202, 18.986], [4.807, 0.962, 19.425], [3.696, 3.92, 19.844], [1.482, 0.152, 19.793], [5.496, 3.95, 19.77]]}}], "notes_on_the_results": {"notes": ["at hole barriers under 0.48 eV the Fermi level is inside r²SCAN's own valence band, whose holes may hold the barrier up", "the search could add or remove atoms at the chemical potentials given, as if from a reservoir, and the interface energy includes what that gained; had the two crystals been their only source, with pure elements left over, the same cells would give 2.41 J/m², or less if those elements reacted in turn"]}, "run_times": ["structure search with the learned potential PET-MAD (105 atoms): 700 s on 16 vCPUs (AMD EPYC).", "r²SCAN relaxation in our DFT code (105 atoms): 321 s on 16 vCPUs (AMD EPYC).", "r²SCAN single point in our DFT code (105 atoms): 193 s on 16 vCPUs (AMD EPYC)."]}